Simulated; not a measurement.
{"formula": "Hf5TaC6", "space_group": "C2/m", "property": "dilute substitutional solute", "of": {"solute": "S"}, "method": {"name": "r²SCAN supercell, relaxed in a fixed cell and corrected for its strain", "program": "dft", "known_error": "In pure non-magnetic metals, plain r²SCAN missed 22 measured heats of solution by 0.13 eV on average and up to 0.5, 32 changes of volume by 0.6 Å³ and up to 3.8, with transition metals' the worst, and 18 bindings with a vacancy by 0.07 eV and up to 0.2, and all three heats at saturation were 0.3 to 0.7 eV too high; no compound was checked."}, "notes": ["One atom of S took the place of one of C or Hf or Ta in a supercell of 72 atoms that repeats every 9.8 Å, and the atoms were relaxed in the fixed cell. Each of six unlike sites was calculated.", "An element's sites are numbered in the order in which the structure lists them.", "The values leave out spin–orbit coupling."], "values": {"replaces": "C", "site": ["C", "4i", 0.2545, 0, 0.7464], "heat_of_solution_from_its_element_eV": -1.48, "chemical_potential_of_the_replaced_atom_for_that_heat_from_its_element_eV": -1.38, "heat_of_solution_at_saturation_eV": 1.43, "change_of_volume_Å3_per_solute_atom": 9.5}, "structure": {"cell": {"a": 5.642, "b": 9.77, "c": 5.64, "beta": 109.48}, "sites": [["Hf", "2a", 0, 0, 0], ["Hf", "4g", 0, 0.333, 0], ["Hf", "4h", 0, 0.1665, 0.5], ["Ta", "2d", 0, 0.5, 0.5], ["C", "4i", 0.2545, 0, 0.7464], ["C", "8j", 0.2459, 0.3361, 0.7461]], "relaxed_in": "r²SCAN", "starting_structure": "a calculated one from the Alexandria database"}, "ground_state": {"method": "r²SCAN", "program": "dft", "energy_above_hull_meV_per_atom": 0, "magnetic_order": "none"}, "notes_on_the_results": {"notes": ["Its heat of solution on C1 is −1.48 eV, counted from orthorhombic S₈ (space group Fddd), so dissolving it gives off heat. That is for the growth of the host that favours the solute most, with a chemical potential, counted from the element at 0 K, of −1.38 eV for C, in equilibrium with solid HfC from the Materials Project and solid Ta₂C from the Materials Project. The heat would be −1.42 eV on C2, 5.52 eV on Hf2, 5.65 eV on Hf3, 5.73 eV on Ta and 5.76 eV on Hf1, in the growth that favours each. So those differences needn't be site preferences. The S prefers the site of C1 to that of Hf2 by 8.42 eV where the host is grown poorest in C, the site of C1 to that of Hf2 by 5.62 eV where it is poorest in Hf, and the site of C1 to that of Hf2 by 5.66 eV where it is poorest in Ta. At saturation the heat on C1 is 1.43 eV, with chemical potentials, counted from the elements at 0 K, of −1.67 eV for S and −0.14 eV for C, in equilibrium with solid Hf₃TaC₄ from Alexandria and solid Hf₃C₂S from OQMD. That heat depends on how stable solid Hf₃TaC₄ and solid Hf₃C₂S really are, for which only a predicted structure was used. The higher the heat at saturation, the less dissolves.", "With the S on C1, relaxing moves the nearest atoms: 1 Ta by 0.20 Å outwards; 5 Hf by 0.15 Å outwards. The S stays on the site, and as nearest neighbours has 5 Hf at 2.45 to 2.48 Å and 1 Ta at 2.48 Å. By the cell's stress and the host's bulk modulus, each atom of S would swell the crystal by 9.5 Å³, or 78% of a mean atom's volume. For the fixed cell's strain, 0.05 eV has been taken off its energy there. For a large misfit, larger cells changed the heats by up to 0.2 eV in our three tests, and may change them by more. This state has no moments, and no run started with one on the solute.", "On C2 the S would change the volume by +9.6 Å³, and has 5 Hf at 2.45 to 2.48 Å and 1 Ta at 2.47 Å. On Hf2 it would change the volume by +0.2 Å³, ends 0.64 Å off the site, and has 3 C at 1.85 Å. On Hf3 it would change the volume by −0.4 Å³, ends 0.63 Å off the site, and has 3 C at 1.85 Å. On Ta it would change the volume by +2.9 Å³, ends 0.64 Å off the site, and has 3 C at 1.86 Å.", "No site between the atoms was calculated. Each cell was relaxed again after the S had been pushed 0.3 Å off its place, so that no symmetry could hold it. That lowered the cell's energy by 0.20 eV for the lone S on Hf2, 0.21 eV for the lone S on Hf3, 1.00 eV for the lone S on Ta and 1.02 eV for the lone S on Hf1, and the results above are for those forms. A lower form may still have been missed. Zero-point motion and the entropy of vibrations are left out."]}, "run_times": {"this_property": ["Choice of a supercell: 3 s on 16 vCPUs (AMD EPYC).", "r²SCAN single point (12 atoms, 1,080 k-points): 3.1 min on 4 vCPUs (AMD EPYC 7R43).", "r²SCAN single point, 2 runs (12 atoms, 1,080 k-points): 47 to 68 s each on 4 vCPUs (Intel Xeon 6975P-C).", "r²SCAN single point, 20 runs (72 atoms): from 61 s (3×3×3 k-mesh, spin-polarised) to 8.4 min (180 k-points) on 16 vCPUs, summing to 68 min.", "r²SCAN relaxation in a fixed cell, 22 runs (72 atoms, 3×3×3 k-mesh): from 29 s to 3.8 min (both of those: 4 steps) on 16 vCPUs, summing to 39 min.", "Together these used 29 vCPU-hours.", "Its runs, timed or not, include those on the perfect crystal, but not any shared ones behind its elements' energies and its competing phases."]}}